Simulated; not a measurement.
{"property": "core-level binding energies and their shifts (XPS)", "surface": "β-Si₃N₄(0001) with 6.0 OH and 6.0 NH per nm²", "species": "AlMe2Cl (chlorodimethylaluminium), adsorbed whole. Its Al is bonded to 1 O of the surface. It accepts 3 hydrogen bonds. Within the slab 1 O–H bond opened and 1 N–H bond formed.", "structure_from": "r²SCAN+rVV10 in our DFT code relaxed it, after a search with a learned potential. It's the lowest structure found in which the adsorbate stays whole, and its reactions, which may lead lower, weren't searched for. In that functional it lies at -1.60 eV from the clean slab and the free adsorbate.", "series": ["Core levels after adsorption of the methylaluminium chlorides on β-Si₃N₄(0001) with 6.0 OH and 6.0 NH per nm², changing the number of Cl", "Core levels after adsorption of compounds of Al on β-Si₃N₄(0001) with 6.0 OH and 6.0 NH per nm², changing the ligands", "Core levels after adsorption of AlMe2Cl on β-Si₃N₄(0001), changing how the surface is ended"], "slab": "The slab was cut from the bulk crystal, with five atomic planes. Its lowest layers are held at the bulk's places, and their cut bonds are capped with H. Its top was annealed with the learned potential PET-MAD-S 1.6, and r²SCAN+rVV10 then chose among several forms. Here its cell has 45 Si, 60 N, 42 H, 9 O, Al, 2 C and Cl in all, on 1.50 nm², which makes 0.67 of the added species per nm². The crystal's own narrow channels run straight through the slab, to its held back. Its lowest empty level lies at its back. The clean face is metastable, as a rearranged form of a slab of 150 atoms lies about 5.2 eV lower in r²SCAN+rVV10.", "definition": "A binding energy is the energy that takes one electron out of that atom's core shell, with the other electrons relaxed and the nuclei held, as in the main line of an X-ray photoelectron spectrum (XPS). It counts from the clean face's vacuum level, with the substrate's own lines held where they are on the clean face, as spectra are aligned in practice. A measured spectrum counts from the sample's Fermi level, and so lies several eV lower, so it's the distances between the lines here, the substrate's included, that compare with one. A shift is this line less the other, so that a positive one is a higher binding energy. Its initial-state part is the change in the depth of the shell's Kohn–Sham level without a hole, and its final-state part is the rest, which is negative where the hole is better screened. Satellites, multiplets and vibrations are left out.", "method": "Plane-wave PAW DFT in VASP 6.6.1, in r²SCAN, HSE06 and PBEsol, all on that one structure, with a cutoff of 450 eV, real-space projectors, Gaussian smearing of 0.05 eV, the Γ point, and the Coulomb kernel cut off across the vacuum. The PAW files are Si_GW, N_GW, H, O, Al_GW, C and Cl_GW. Each energy is the difference of two self-consistent total energies, with and without the hole (ΔSCF). The hole is spherical and has no spin, and the rest of the core is frozen. The runs have no spin. The electron leaves the slab. Our own classical correction turns the thin slab, with a hole in every cell, into a thick solid with one hole. It treats the hole as a charge in a layered dielectric (after Komsa and Pasquarello, Phys. Rev. Lett. 110, 095505, 2013), whose permittivity is the slab's own answer to a field in r²SCAN. With a hole the bands' fillings are held, with few or no empty bands, so VASP's warnings of too few bands and of their order are expected. The energy is minimised until a step gains under 3 meV, or for at most 16 steps (twice, if those still gain over 30), in PBEsol from the ground state's orbitals, and then in each other functional from the last one's. That aims at the state which grows out of the ground state, though where the hole pulls an empty level down, electrons can drift into it. Charges are Bader's, from critic2, and count the hole's own. They're only a rough guide to a shift, since a hole makes its atom's basin swell, and the border between two atoms of one element moves easily. So a species' gain of Bader electrons overstates what the hole draws from the slab, most of all where its atom is bonded to the surface. A bond here is a distance within about 0.4 Å of the sum of two covalent radii.", "scale": "The calculation gives only differences, so each functional is made to match one measured line of each element, which no shift depends on: Al 2p3/2 at 72.7 eV from the Fermi level in aluminium (as given by Preobrajenski et al., 2021), with HSE06 made to match r²SCAN on AlCl3 gas instead; Cl 2p3/2 at 207.39 eV in HCl gas (as given by Beach, 1985); C 1s at 290.84 eV in CH4 gas (as given by Wang and Chong, 2025); O 1s at 539.9 eV in H2O gas (as given by Ozaki et al., 2016); N 1s at 405.52 eV in NH3 gas (as given by Jana and Herbert, 2023); Si 2p3/2 at 107.1 eV in SiH4 gas (our estimate from the 107.3 eV that Ozaki et al., 2016 give for Si 2p, which we take for the doublet's centre). ", "known_errors": "Our lab check was on OH, water and small molecules on oxides, half of them on TiO₂. r²SCAN missed 14 measured shifts between two lines of one element in one sample by 0.30 eV on average, or 11% of their mean size (HSE06 by 0.31 eV and PBEsol by 0.29 eV), and by 1.1 at most, and had the right sign in 14 of the 14 of 0.2 eV or more. It missed 4 distances between lines of unlike elements by 0.34 eV on average, or 0.16% (HSE06 by 0.26 eV and PBEsol by 0.53 eV), and by 0.5 at most. That met our own marks. It had no case like this one, with such a species on this sort of substrate, so these values' errors may be larger. The scale of Al is set in a metallic crystal, and carries over to other materials less well. On such scales r²SCAN's binding energies of gases were off from measurements by -0.1 to +0.1 eV for Sn, -1.2 to -0.3 eV for Ti, -1.1 to -0.3 eV for Cr, +0.3 to +0.4 eV for Fe and +0.2 to +0.9 eV for Co (at most 0.3%), and no other element was tested. A distance between such a line and another element's has that error too, and shifts between like compounds should be surer. On the molecules by which we chose the PAW files, r²SCAN's shifts differed on average from those of all-electron PySCF, whose whole core relaxes, by 0.15 eV for Al (6%; 6 molecules; 0.09 eV in the final-state part alone), 0.09 eV for Cl (3%; 7 molecules; 0.03 eV in the final-state part alone), 0.05 eV for C (1%; 10 molecules; 0.03 eV in the final-state part alone), 0.03 eV for O (2%; 8 molecules; 0.05 eV in the final-state part alone), 0.04 eV for N (1%; 8 molecules; 0.02 eV in the final-state part alone) and 0.18 eV for Si (7%; 6 molecules; 0.11 eV in the final-state part alone). In tests on a few insulators and semiconductors, a line moved by 0.03 eV on average and 0.16 at most with the holes twice as far apart, at the same coverage (21 holes, in PBEsol); by 0.03 eV on average and 0.10 at most with a thicker slab (9 holes, in PBEsol); by 0.01 eV on average and 0.08 at most with a finer k-mesh (15 holes, in PBEsol); by 0.03 eV on average and 0.13 at most with a cutoff of 600 eV and exact projectors (9 holes, in r²SCAN). Between our thin slabs of one compound, the distance of the substrate's own lines from each other varies by up to about 0.4 eV (0.7 in SrTiO₃). No shift of a surface species from a free molecule was checked against measurements, and such a one also has the error of the face's vacuum level. The lines are for this coverage, and include the field of the species in the other cells. In three PBEsol tests outside metals, a quarter of the coverage moved a line by 0.14 to 0.37 eV, or 14 to 27% of the species' change to the vacuum level. A line also depends on its structure: bonds 0.02 Å shorter moved one molecule's Hf 4f by 0.22 eV.", "substrate": {"about": "Its own lines are of a hole on one atom near the clean slab's middle, which is only 4 Å under its outermost atoms, moved by their initial-state shifts to the mean of that element's atoms there.", "binding_energy_eV": {"Si 2p3/2": {"r²SCAN": 107.09, "HSE06": 107.14, "PBEsol": 106.93}, "N 1s": {"r²SCAN": 402.82, "HSE06": 402.9, "PBEsol": 402.92}}, "standard_deviation_of_those_atoms'_levels_in_r²SCAN_eV": {"Si": 0.03, "N": 0.1}, "electronic_permittivity_in_the_slab's_middle_in_r²SCAN": 4.0, "change_of_the_vacuum_level_from_the_clean_face's_in_r²SCAN_eV": 0.51}, "lines": [{"line": "Al 2p3/2", "atom": "Al1", "which_is": "Al in AlMe2Cl, bonded to 2 C and Cl, and to O of the surface", "atoms_like_it_with_itself": 1, "bond_lengths_ang": {"C": [1.96, 1.96], "Cl": [2.27], "surface O": [1.82]}, "height_over_the_clean_face's_outermost_heavy_atom_ang": 1.7, "binding_energy_eV": {"r²SCAN": 78.04, "HSE06": 77.97, "PBEsol": 77.94}, "shifts": [{"from": "free AlMe2Cl's Al bonded to 2 C and Cl", "eV": {"r²SCAN": -2.42, "HSE06": -2.47, "PBEsol": -2.43}, "initial-state_part_in_r²SCAN_eV": -1.31, "final-state_part_in_r²SCAN_eV": -1.11}], "in_r²SCAN": {"bader_charge_without_and_with_the_hole_e": [2.34, 2.5], "species'_gain_of_bader_electrons_with_the_hole": 0.15, "correction_for_the_hole's_images_already_included_eV": 2.37}}, {"line": "Cl 2p3/2", "atom": "Cl2", "which_is": "Cl in AlMe2Cl, bonded to Al", "atoms_like_it_with_itself": 1, "bond_lengths_ang": {"Al": [2.27]}, "hydrogen_bonds": ["accepted from N, 2.52 Å from the H", "accepted from O, 2.28 Å from the H", "accepted from O, 2.56 Å from the H"], "height_over_the_clean_face's_outermost_heavy_atom_ang": 1.9, "binding_energy_eV": {"r²SCAN": 203.82, "HSE06": 203.77, "PBEsol": 203.86}, "shifts": [{"from": "free AlMe2Cl's Cl bonded to Al", "eV": {"r²SCAN": -1.53, "HSE06": -1.56, "PBEsol": -1.5}, "initial-state_part_in_r²SCAN_eV": -0.32, "final-state_part_in_r²SCAN_eV": -1.21}], "in_r²SCAN": {"bader_charge_without_and_with_the_hole_e": [-0.82, -0.01], "species'_gain_of_bader_electrons_with_the_hole": 0.11, "correction_for_the_hole's_images_already_included_eV": 2.36}}, {"line": "C 1s", "atom": "C3", "which_is": "C in AlMe2Cl, bonded to 3 H and Al", "atoms_like_it_with_itself": 2, "bond_lengths_ang": {"H": [1.09, 1.1, 1.1], "Al": [1.96]}, "height_over_the_clean_face's_outermost_heavy_atom_ang": 2.3, "binding_energy_eV": {"r²SCAN": 287.93, "HSE06": 287.95, "PBEsol": 288.04}, "shifts": [{"from": "free AlMe2Cl's C bonded to 3 H and Al", "eV": {"r²SCAN": -1.98, "HSE06": -1.99, "PBEsol": -1.96}, "initial-state_part_in_r²SCAN_eV": -1.08, "final-state_part_in_r²SCAN_eV": -0.9}], "in_r²SCAN": {"bader_charge_without_and_with_the_hole_e": [-0.68, -1.37], "species'_gain_of_bader_electrons_with_the_hole": 0.07, "range_of_the_like_atoms'_initial-state_shifts_from_this_one_eV": [0.0, 0.05], "correction_for_the_hole's_images_already_included_eV": 2.45}}, {"line": "O 1s", "atom": "O4", "which_is": "surface O bonded to Si, and to Al of the species", "atoms_like_it_with_itself": 1, "bond_lengths_ang": {"Si": [1.6], "species Al": [1.82]}, "hydrogen_bonds": ["accepted from N, 1.63 Å from the H"], "height_over_the_clean_face's_outermost_heavy_atom_ang": -0.1, "binding_energy_eV": {"r²SCAN": 536.31, "HSE06": 536.25, "PBEsol": 536.37}, "in_r²SCAN": {"bader_charge_without_and_with_the_hole_e": [-1.62, -0.93], "correction_for_the_hole's_images_already_included_eV": 2.13}}, {"line": "N 1s", "atom": "N5", "which_is": "surface N bonded to 2 H and 2 Si", "atoms_like_it_with_itself": 1, "bond_lengths_ang": {"H": [1.03, 1.06], "Si": [1.82, 1.82]}, "hydrogen_bonds": ["donated to O, 2.01 Å from the H", "donated to O, 1.63 Å from the H"], "height_over_the_clean_face's_outermost_heavy_atom_ang": -1.3, "binding_energy_eV": {"r²SCAN": 405.34, "HSE06": 405.42, "PBEsol": 405.25}, "shifts": [{"from": "the substrate's own line", "eV": {"r²SCAN": 2.51, "HSE06": 2.52, "PBEsol": 2.34}, "initial-state_part_in_r²SCAN_eV": 1.87, "final-state_part_in_r²SCAN_eV": 0.64}], "in_r²SCAN": {"bader_charge_without_and_with_the_hole_e": [-1.84, -1.54], "correction_for_the_hole's_images_already_included_eV": 1.98}}], "agreement_of_the_functionals": {"shifts_whose_sign_they_agree_on": 4, "shifts_whose_sign_they_disagree_on": 0, "their_mean_span": "0.08 eV, or 4% of the shifts' mean size"}, "clean_face's_top_atoms'_binding_energies_in_r²SCAN_eV": ["O bonded to H and Si, 0.0 Å deep: 537.84", "N bonded to H and 2 Si, 1.4 Å deep: 403.61", "N bonded to 3 Si, 1.2 Å deep: 402.98", "N bonded to 3 Si, 2.8 Å deep: 403.04"], "structure": {"about": "In Å, with z along the outward normal. The atoms with lines are numbered, and the rest of the species and the slab's nearest atoms follow.", "cell_ang": [[13.158, 0.0, 0.0], [-6.579, 11.395, 0.0], [0.0, 0.0, 22.0]], "atoms": ["Al1 0.00 0.00 0.00", "Cl2 1.97 1.13 0.13", "C3 0.35 -1.83 0.60", "O4 -0.24 -0.10 -1.80", "N5 -0.03 -2.40 -3.02", "H 0.53 -1.87 1.67", "H 1.23 -2.28 0.12", "H -0.49 -2.50 0.40", "C -1.44 1.11 0.73", "H -2.41 0.62 0.63", "H -1.51 2.08 0.24", "H -1.30 1.30 1.80", "H 0.81 -2.66 -2.48", "H -0.39 -1.61 -2.40", "Si -0.69 0.85 -3.00", "Si 0.47 -1.52 -4.52", "Si -1.13 -3.86 -3.02", "H 2.02 3.15 -0.92", "H 2.09 0.54 -2.32", "H 3.94 0.54 -1.39", "O -2.05 3.76 -1.72", "H -3.56 0.02 -1.72", "N -0.30 0.00 -4.49", "O 2.10 -4.03 -1.75", "N -0.02 -5.14 -2.92", "O -2.04 -3.73 -1.69", "N -2.40 1.07 -3.08", "N -0.04 2.43 -2.92", "N -2.01 -3.71 -4.49", "N 2.17 -1.35 -4.39", "N -0.03 -2.37 -5.94", "H -2.71 1.75 -2.40", "H 3.02 -3.72 -1.79", "Si 1.68 -4.94 -3.04", "H -2.81 -3.15 -1.81", "O 2.13 3.61 -1.77"]}, "run_times": ["the ground state of a slab in VASP, in PBEsol and then r²SCAN and then HSE06, with its answer to a field (160 atoms): 1,866 s on 16 vCPUs (Intel Xeon).", "a core hole of a slab in VASP, in PBEsol and then r²SCAN and then HSE06, 5 runs (160 atoms): 647 to 916 s each on 16 vCPUs (AMD EPYC, Intel Xeon)."]}